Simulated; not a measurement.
{"formula": "Rb3PtH5", "space_group": "P4/mbm", "property": "dielectric response", "method": {"name": "r²SCAN perturbation theory, at 0 K", "program": "dft", "known_error": "In our tests against measurements, in r²SCAN, electronic permittivities under 5, in transition metals' compounds, were typically 10% off (4 crystals), and static ones under 20 were 4% off (85, mostly measured at room temperature)."}, "notes": ["The indices and the reflectance, at normal incidence, hold well below the gap and above the vibrations, and the polarisability is by Clausius and Mossotti's relation. A single permittivity is a mean over directions, and the single index and the reflectance follow from the mean electronic permittivity. The principal indices are listed lowest first, and the birefringence is their spread.", "Tensors have x along a and y in the plane of a and b, and a Born tensor is that of the atom at its site's listed position, with a row for each direction of the field. An element's sites are numbered in the structure's order.", "The listed frequencies are harmonic, at Γ and transverse, with each degenerate set given once. Stability away from Γ wasn't calculated.", "The values leave out spin–orbit coupling.", "The remaining notes are on the crystal's structure and ground state.", "The gap in r²SCAN is typically 20 to 30% too narrow, by our tests."], "structure": {"cell": {"a": 7.733, "c": 5.961}, "sites": [["Rb", "2a", 0, 0, 0], ["Rb", "4h", 0.184, 0.684, 0.5], ["Pt", "2d", 0, 0.5, 0], ["H", "2b", 0, 0, 0.5], ["H", "8k", 0.3921, 0.8921, 0.1928]], "relaxed_in": "r²SCAN", "starting_structure": "a calculated one from the Materials Project"}, "values": {"static_permittivity": 8.76, "electronic_permittivity": 3.01, "ionic_permittivity": 5.75, "refractive_index": 1.73, "principal_refractive_indices": [1.72, 1.72, 1.763], "birefringence": 0.042, "reflectance_below_the_gap": 0.072, "electronic_polarisability_Å3_per_formula_unit": 17.1, "static_permittivity_tensor": [[9.42, 0, 0], [0, 9.42, 0], [0, 0, 7.43]], "electronic_permittivity_tensor": [[2.96, 0, 0], [0, 2.96, 0], [0, 0, 3.11]], "born_charges_e": [{"site": "Rb1", "mean": 1.15, "tensor": [[1.25, -0.01, 0], [0.01, 1.25, 0], [0, 0, 0.95]]}, {"site": "Rb2", "mean": 1.1, "tensor": [[1.02, 0.13, 0], [0.13, 1.02, 0], [0, 0, 1.25]]}, {"site": "Pt", "mean": -0.76, "tensor": [[-1.05, -0.85, 0], [-0.85, -1.05, 0], [0, 0, -0.18]]}, {"site": "H1", "mean": -1.02, "tensor": [[-1.0, 0.07, 0], [-0.07, -1.0, 0], [0, 0, -1.07]]}, {"site": "H2", "mean": -0.39, "tensor": [[-0.31, -0.2, 0.42], [-0.2, -0.31, 0.42], [0.43, 0.43, -0.55]]}], "infrared_active_frequencies_cm-1": [38, 42, 54, 71, 75, 90, 92, 490, 658, 733, 805, 809, 813, 1678, 1699], "permittivity_that_each_adds": [2.19, 0.24, 0.56, 0.53, 0.38, 0.35, 0.41, 0.47, 0.41, 0.03, 0.01, 0.0, 0.0, 0.08, 0.07], "other_optical_frequencies_cm-1": [41, 49, 70, 73, 74, 76, 100, 101, 293, 297, 329, 349, 501, 780, 781, 782, 782, 808, 1681, 2092, 2098, 2099], "highest_polar_longitudinal_frequency_cm-1": 1746}, "ground_state": {"method": "r²SCAN", "program": "dft", "energy_above_hull_meV_per_atom": 4, "magnetic_order": "none"}, "notes_on_the_results": {"notes": ["Of the 5.75 that the ions add to the mean permittivity, 2.19 comes from the vibration at 38 cm⁻¹ (kinetic energy 86% Rb and 14% Pt), 0.56 from that at 54 cm⁻¹ (77% Pt and 21% Rb) and 0.53 from that at 71 cm⁻¹ (58% Rb and 41% Pt). The polar vibrations' mean frequency, weighted by what each adds and taken over inverse squares, is 52 cm⁻¹.", "The lowest optical vibration's kinetic energy is 86% Rb and 14% Pt, and the highest one's 100% H.", "The structure's symmetry forbids piezoelectricity."]}, "run_times": {"this_property": ["r²SCAN DFPT Γ-point phonons, permittivity and Born charges with their ground state (18 atoms, 36 k-points, further k-points of its own for the field's response): 27 s on 16 vCPUs (AMD EPYC)."]}}